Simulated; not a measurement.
{"title": "Si₂H₆(g) + Cl* → SiH₃* + SiH₃Cl(g), at a surface Si atom that is rebonded to a step on Cl-covered Si(001)-2×1 with rebonded SB steps", "sort": "exchange with a surface group", "process": "epitaxy on Si from the vapour, or its doping, pretreatment or contamination", "equation": "Si₂H₆(g) + Cl* → SiH₃* + SiH₃Cl(g)", "surface": "Cl-covered Si(001)-2×1 with rebonded SB steps: a strip of the top layer, three dimers long, that repeats every eight surface spacings. The steps cross its dimer rows, and the lower terrace's first atoms are bonded to their edges. Each dangling bond bears Cl. The site is a surface Si atom that is rebonded to a step. In the equation, * marks a group on the surface.", "molecules": ["disilane"], "series": [{"series": "exchange with a surface group, as the face changes (reaction: Si₂H₆(g) + Cl* → SiH₃* + SiH₃Cl(g); crystal: Si; cover of the other sites: Cl)", "what_changes": "the face", "here": "(001)-2×1 with rebonded SB steps, at a surface Si atom that is rebonded to a step"}, {"series": "exchange with a surface group, as the reaction changes (crystal: Si; face: (001)-2×1 with rebonded SB steps; cover of the other sites: Cl; at a surface Si atom that is rebonded to a step)", "what_changes": "the reaction", "here": "Si₂H₆(g) + Cl* → SiH₃* + SiH₃Cl(g)"}], "method": {"slab": "The slab has 7 atomic layers, and was built at the bulk's r²SCAN+rVV10 lattice constants. Its lowest two layers are held, as is the underside's ending of H. The top's reconstruction and cover were chosen, and weren't tested against others. For this record DFT relaxed all but the 128 held atoms of the slab's 296 (Si₂₀₄H₆₄Cl₂₈), in a periodic cell of 15.37 by 30.75 Å at 90° (4.73 nm²) that is 27.5 Å high.", "dft": "Plane-wave PAW DFT in our DFT code, with a cutoff of 510 eV (around which the plane waves fade out), the single k-point (0.25, 0.25), Gaussian smearing of 0.02 eV and a dipole correction. Each gas is one molecule in a box, at the same cutoff. Structures were converged on r²SCAN+rVV10's own forces, to 0.03 eV/Å unless a doubt says otherwise, by our optimiser, in which a learned potential only chooses the next point. Each energy is then a single point with a search for lower electronic states, magnetic ones included. The values in HSE06-D3(BJ), rev-vdW-DF2 and RPBE are such single points on r²SCAN+rVV10's structures, and not those methods' own minima or saddles. RPBE has no dispersion term, so can put a state that dispersion binds, as it does a large adsorbed molecule, far too high.", "search": "Paths were searched with the potential PET-MAD (PET-MAD-S 1.6, learned from r²SCAN without spin), with D3(BJ) added. From 1 choice of reacting atoms it relaxed 97 poses with the bonds half made, tried to climb from 5 of them to saddles, and drove the bonds from 10 other starts, and found 11 paths, repeats included. One of the lowest paths was then tried in DFT. Each saddle has a negative curvature in DFT, and was followed down on both sides. A lower path, or another reaction altogether, may exist. Any barrier between the gas and the path's start wasn't searched for in DFT.", "clusters": "A value “on a cluster” is the slab's in HSE06-D3(BJ), plus the named method's less HSE06-D3(BJ)'s on H21ClSi11, which is cut from each structure around the reacting atoms, with H on its 15 cut bonds. A gas is its own cluster. Those runs are our DFT code's, all-electron and scalar-relativistic, with the functionals in x2c-TZVPPall with added diffuse functions, and with no counterpoise correction. CCSD(T) is on restricted Hartree–Fock orbitals, with a frozen core and frozen natural orbitals, in x2c-TZVPPall, and MP2 adds the step to x2c-QZVPPall with diffuse functions, without extrapolating. Whatever the cluster leaves out, such as most of a molecule's binding by dispersion, stays the hybrid's. As a test of the cut, the change from r²SCAN+rVV10 to HSE06-D3(BJ) in the barrier differs by 0.02 eV between cluster and slab, or 1% of that value.", "zero_point_terms": "They are harmonic, from the vibrations of 13 atoms at and around the reacting bonds, with all the others held. Each is for r²SCAN+rVV10's own states, and needn't suit a method whose value is between others.", "warnings": "The optimiser's points go through the program's interface for dynamics, which can warn of a trajectory's energy whenever the search jumps to an unrelated structure. A real change of electronic state at a given structure shows against its single point, and is then listed as a doubt."}, "known_errors": ["This sort of step hasn't been checked against measurements. Where 17 of our saddles' energies from the gas were set against experiments, mostly for small molecules on silicon and metals, r²SCAN+rVV10 was off by 0.38 eV on average (70% of their mean size), and too low in 16. On the same structures the error was 0.30 eV (55%) in rev-vdW-DF2, 0.28 eV (51%) in RPBE.", "In 94 random steps of this kind, a second search with two to four times the tries found a path more than 0.1 eV lower, or one with no barrier, in 6, where barriers averaged 1.0 eV. Six slower ones hadn't ended, and neither search can find a mechanism that wasn't among its routes.", "On our structures, mostly of non-metals, VASP's single points repeated 133 of r²SCAN+rVV10's barriers to 0.008 eV on average (1% of their mean size), and 159 reaction energies to 0.012 eV (1%). A finer k-mesh moved such values by under 0.01 eV on average (under 1%), and by 0.17 eV at most.", "Energies are electronic ones, extrapolated to no smearing, with no zero-point, thermal or entropy terms and no spin–orbit coupling. They hold for this slab and coverage, and the slab's size wasn't varied for this case."], "doubts": ["Some of these results are doubtful; see the notes after them."], "reacting_bonds": {"site_and_mechanism": "the two bonds swap partners", "bonds_to_form": ["Si297–Si23", "Si298–Cl295"], "bonds_to_break": ["Si297–Si298", "Si23–Cl295"]}, "outcome": "Two saddles were found on the path.", "values": [{"quantity": "barrier", "definition": "The energy of saddle 2 less that of the path's start. It's the path's largest rise from a minimum to a later saddle.", "eV": {"r²SCAN+rVV10": 2.3, "CCSD(T) on a cluster": 2.48, "HSE06-D3(BJ)": 2.25, "rev-vdW-DF2": 2.17, "RPBE": 2.76, "ωB97M-V on a cluster": 2.34}, "agreement": "The slab's 3 methods with dispersion span 0.13 eV, or 6% of r²SCAN+rVV10's value.", "zero_point_term_to_add_eV": {"r²SCAN+rVV10": -0.03}}, {"quantity": "saddle's energy from the gas", "definition": "The energy of saddle 2 less that of the reactants apart. It's negative where the saddle lies below the gas's level.", "eV": {"r²SCAN+rVV10": 1.99, "CCSD(T) on a cluster": 2.11, "HSE06-D3(BJ)": 1.86, "rev-vdW-DF2": 1.88, "RPBE": 3.04, "ωB97M-V on a cluster": 1.96}, "agreement": "The slab's 3 methods with dispersion agree on the sign, and span 0.13 eV, or 7% of r²SCAN+rVV10's value. RPBE, without dispersion, has the same sign as r²SCAN+rVV10.", "zero_point_term_to_add_eV": {"r²SCAN+rVV10": 0.01}}, {"quantity": "reverse barrier, with further reactions", "definition": "The energy of saddle 2 less that of the path's end. It's the largest such rise on the way back from the path's end. It isn't that of the equation as written, since other bonds have changed too (in the path's end, Si23–H302 formed).", "eV": {"r²SCAN+rVV10": 0.52, "CCSD(T) on a cluster": 0.73, "HSE06-D3(BJ)": 0.57, "rev-vdW-DF2": 0.54, "RPBE": 0.51, "ωB97M-V on a cluster": 0.69}, "agreement": "The slab's 3 methods with dispersion span 0.05 eV, or 10% of r²SCAN+rVV10's value.", "zero_point_term_to_add_eV": {"r²SCAN+rVV10": -0.01}}, {"quantity": "largest rise", "definition": "Each method's own largest rise from one state to a later one, between the reactants and the products, among the states that it calculated. In r²SCAN+rVV10 it's from the path's start to saddle 2.", "eV": {"r²SCAN+rVV10": 2.3, "CCSD(T) on a cluster": 2.48, "HSE06-D3(BJ)": 2.25, "rev-vdW-DF2": 2.17, "RPBE": 3.04, "ωB97M-V on a cluster": 2.34}, "agreement": "The slab's 3 methods with dispersion span 0.13 eV, or 6% of r²SCAN+rVV10's value.", "zero_point_term_to_add_eV": {"r²SCAN+rVV10": -0.03}}, {"quantity": "adsorption energy", "definition": "The energy of the path's start less that of the reactants apart. It's negative where the gas binds, before it reacts. Only places near the reacting sites were searched.", "eV": {"r²SCAN+rVV10": -0.31, "CCSD(T) on a cluster": -0.37, "HSE06-D3(BJ)": -0.4, "rev-vdW-DF2": -0.3, "RPBE": 0.28, "ωB97M-V on a cluster": -0.38}, "agreement": "The slab's 3 methods with dispersion agree on the sign, and span 0.10 eV, or 32% of r²SCAN+rVV10's value. RPBE, without dispersion, has the opposite sign to r²SCAN+rVV10.", "zero_point_term_to_add_eV": {"r²SCAN+rVV10": 0.03}}, {"quantity": "reaction energy", "definition": "The energy of the products apart less that of the reactants apart. It's negative where the step releases energy. The surface after was relaxed from this path's end, and may not be in its lowest form.", "eV": {"r²SCAN+rVV10": -0.3, "CCSD(T) on a cluster": -0.4, "HSE06-D3(BJ)": -0.37, "rev-vdW-DF2": -0.3, "RPBE": -0.14, "ωB97M-V on a cluster": -0.37}, "agreement": "The slab's 3 methods with dispersion agree on the sign, and span 0.07 eV, or 23% of r²SCAN+rVV10's value. RPBE, without dispersion, has the same sign as r²SCAN+rVV10.", "zero_point_term_to_add_eV": {"r²SCAN+rVV10": 0.03}}, {"quantity": "reaction energy before anything leaves, with further reactions", "definition": "The energy of the path's end less that of the reactants apart. It isn't that of the equation as written, since other bonds have changed too (in the path's end, Si23–H302 formed).", "eV": {"r²SCAN+rVV10": 1.47, "CCSD(T) on a cluster": 1.38, "HSE06-D3(BJ)": 1.29, "rev-vdW-DF2": 1.34, "RPBE": 2.53, "ωB97M-V on a cluster": 1.27}, "agreement": "The slab's 3 methods with dispersion agree on the sign, and span 0.18 eV, or 12% of r²SCAN+rVV10's value. RPBE, without dispersion, has the same sign as r²SCAN+rVV10.", "zero_point_term_to_add_eV": {"r²SCAN+rVV10": 0.01}}, {"quantity": "desorption energy of what leaves, with further reactions", "definition": "The energy of the products apart less that of the path's end. It includes the surface's relaxation afterwards, and no barrier to it was searched for. It isn't that of the equation as written, since other bonds have changed too (in the path's end, Si23–H302 formed).", "eV": {"r²SCAN+rVV10": -1.77, "CCSD(T) on a cluster": -1.78, "HSE06-D3(BJ)": -1.66, "rev-vdW-DF2": -1.64, "RPBE": -2.67, "ωB97M-V on a cluster": -1.64}, "agreement": "The slab's 3 methods with dispersion agree on the sign, and span 0.13 eV, or 7% of r²SCAN+rVV10's value. RPBE, without dispersion, has the same sign as r²SCAN+rVV10.", "zero_point_term_to_add_eV": {"r²SCAN+rVV10": 0.02}}], "rate_constants": {"about": "log₁₀ of rates in s⁻¹ over one saddle at one site, by harmonic transition-state theory. Each takes its method's energies, and r²SCAN+rVV10's quantum vibrations of the atoms that the zero-point terms cover, with those under 50 cm⁻¹ raised to that. The spread is that of the methods with dispersion. It isn't the whole error, since tunnelling, other paths, anharmonic motion and the other atoms' entropy are left out. None is given where a barrier is too low for the theory, or from a molecule that the method binds by under 3kT. They haven't been checked against measurements, and aren't rates of growth or etching.", "tables": [{"of": "From the gas over saddle 2. It's for a free site and an ideal gas at 1 Torr, and holds while adsorbed molecules mostly desorb again. None is given where they would mostly fill the site.", "rates": [{"celsius": 400, "log10_per_second": {"r²SCAN+rVV10": -13.7, "CCSD(T) on a cluster": -14.5, "HSE06-D3(BJ)": -12.7, "rev-vdW-DF2": -12.8, "RPBE": -21.5, "ωB97M-V on a cluster": -13.4}, "spread_in_decades": 1.8}, {"celsius": 600, "log10_per_second": {"r²SCAN+rVV10": -10.1, "CCSD(T) on a cluster": -10.8, "HSE06-D3(BJ)": -9.3, "rev-vdW-DF2": -9.4, "RPBE": -16.1, "ωB97M-V on a cluster": -9.9}, "spread_in_decades": 1.5}, {"celsius": 800, "log10_per_second": {"r²SCAN+rVV10": -7.8, "CCSD(T) on a cluster": -8.3, "HSE06-D3(BJ)": -7.2, "rev-vdW-DF2": -7.3, "RPBE": -12.7, "ωB97M-V on a cluster": -7.6}, "spread_in_decades": 1.1}, {"celsius": 1000, "log10_per_second": {"r²SCAN+rVV10": -6.2, "CCSD(T) on a cluster": -6.7, "HSE06-D3(BJ)": -5.7, "rev-vdW-DF2": -5.8, "RPBE": -10.3, "ωB97M-V on a cluster": -6.1}, "spread_in_decades": 1.0}]}, {"of": "From the path's start over saddle 2. The molecule can desorb instead, so this doesn't rank gases by how readily they react.", "rates": [{"celsius": 400, "log10_per_second": {"r²SCAN+rVV10": -5.3, "CCSD(T) on a cluster": -6.6, "HSE06-D3(BJ)": -4.9, "rev-vdW-DF2": -4.3, "RPBE": null, "ωB97M-V on a cluster": -5.5}, "spread_in_decades": 2.3}, {"celsius": 600, "log10_per_second": {"r²SCAN+rVV10": -1.4, "CCSD(T) on a cluster": -2.4, "HSE06-D3(BJ)": -1.1, "rev-vdW-DF2": -0.6, "RPBE": null, "ωB97M-V on a cluster": -1.6}, "spread_in_decades": 1.8}, {"celsius": 800, "log10_per_second": {"r²SCAN+rVV10": null, "CCSD(T) on a cluster": 0.2, "HSE06-D3(BJ)": 1.3, "rev-vdW-DF2": null, "RPBE": null, "ωB97M-V on a cluster": 0.9}}, {"celsius": 1000, "log10_per_second": {"r²SCAN+rVV10": null, "CCSD(T) on a cluster": 2.0, "HSE06-D3(BJ)": 2.9, "rev-vdW-DF2": null, "RPBE": null, "ωB97M-V on a cluster": 2.6}}]}]}, "states": {"about": "All of these are r²SCAN+rVV10's, unless a key names another method. An atom's number is its place in the cell, and a bonded neighbour is any atom within about 1.3 times the sum of the covalent radii, which at a saddle can be a mere contact. Energies count from the surface before the step, with any arriving gas far away. An imaginary wavenumber is from DFT's curvature along a direction that the optimiser's model gave, so its size is a lower limit. Stiff vibrations are the harmonic ones above 1300 cm⁻¹, of the atoms around the reacting bonds alone. Bader's charges are left out where their basins were doubtful, and on a slab with covalent bonds between like atoms, where their signs can mislead. Löwdin's are on another scale, and are too positive by the electrons that their orbitals miss, as their mean shows. A slab's gap and edges are those of the whole thin slab at its k-points, surface states and underside included, so they aren't the material's own. Those points omit Γ, so they can overstate even the slab's gap, and serve only to compare states. Where a molecule has no bound empty level, its LUMO is a state of its box. The dipole is the whole cell's, and is positive where its positive end is on top.", "in_order": [{"state": "the surface before the step", "is": "a minimum", "lengths_Å": {"Si23–Cl295": 2.06}, "bonded_neighbours_Å": {"Si23": "Cl295 2.06, Si55 2.39, Si54 2.40, Si27 2.51", "Cl295": "Si23 2.06"}, "loewdin_charges_e": {"Si23": 0.4, "Cl295": -0.2, "mean of all atoms": 0.04}, "gap_eV": {"r²SCAN+rVV10": 1.31, "HSE06-D3(BJ)": 1.76}, "band_edges_from_the_vacuum_eV": {"r²SCAN+rVV10": {"highest_filled": -6.2, "lowest_empty": -4.89}, "HSE06-D3(BJ)": {"highest_filled": -6.53, "lowest_empty": -4.76}}, "dipole_e_Å": -2.15}, {"state": "the arriving gas", "is": "a molecule of Si₂H₆", "lengths_Å": {"Si297–Si298": 2.34}, "stiff_vibrations_per_cm": [2209, 2214, 2215, 2216, 2224, 2225], "bonded_neighbours_Å": {"Si297": "H302 1.48, H303 1.48, H304 1.48, Si298 2.34", "Si298": "H301 1.48, H300 1.48, H299 1.48, Si297 2.34"}, "loewdin_charges_e": {"Si297": 0.4, "Si298": 0.4, "mean of all atoms": 0.05}, "homo_lumo_gap_eV": {"r²SCAN+rVV10": 7.19, "HSE06-D3(BJ)": 7.45}}, {"state": "the path's start", "is": "a minimum", "energy_eV": -0.31, "lengths_Å": {"Si297–Si23": 4.69, "Si298–Cl295": 4.04, "Si297–Si298": 2.34, "Si23–Cl295": 2.07}, "stiff_vibrations_per_cm": [2170, 2206, 2216, 2216, 2218, 2226], "bonded_neighbours_Å": {"Si23": "Cl295 2.07, Si55 2.38, Si54 2.39, Si27 2.52", "Cl295": "Si23 2.07", "Si297": "H304 1.48, H303 1.48, H302 1.49, Si298 2.34", "Si298": "H301 1.48, H300 1.48, H299 1.49, Si297 2.34"}, "loewdin_charges_e": {"Si23": 0.4, "Cl295": -0.2, "Si297": 0.38, "Si298": 0.38, "mean of all atoms": 0.04}, "gap_eV": {"r²SCAN+rVV10": 1.31, "HSE06-D3(BJ)": 1.76}, "dipole_e_Å": -2.15}, {"state": "saddle 1", "is": "a saddle", "energy_eV": 1.14, "lengths_Å": {"Si297–Si23": 2.94, "Si298–Cl295": 3.44, "Si297–Si298": 2.34, "Si23–Cl295": 2.81}, "angles_deg": {"Si298–Si297–Si23": 119, "Cl295–Si23–Si297": 71, "Si297–Si298–Cl295": 68, "Si23–Cl295–Si298": 93}, "imaginary_wavenumber_per_cm": 117, "stiff_vibrations_per_cm": [1833, 2208, 2219, 2250, 2251, 2269], "bonded_neighbours_Å": {"Si23": "H302 1.69, Si55 2.35, Si54 2.38, Si27 2.48", "Cl295": "Si55 2.65", "Si297": "H304 1.48, H303 1.48, H302 1.57, Si298 2.34", "Si298": "H301 1.48, H300 1.48, H299 1.49, Si297 2.34"}, "loewdin_charges_e": {"Si23": 0.33, "Cl295": -0.47, "Si297": 0.52, "Si298": 0.44, "mean of all atoms": 0.04}, "gap_eV": {"r²SCAN+rVV10": 1.24, "HSE06-D3(BJ)": 1.69}, "dipole_e_Å": -1.71, "other_bonds_since_the_reactants": "Si23–H302 and Si55–Cl295 formed"}, {"state": "intermediate 1", "is": "a minimum", "energy_eV": 1.04, "lengths_Å": {"Si297–Si23": 2.93, "Si298–Cl295": 3.72, "Si297–Si298": 2.35, "Si23–Cl295": 3.27}, "other_bonds_since_the_reactants": "Si23–H302 and Si55–Cl295 formed"}, {"state": "saddle 2", "is": "a saddle", "energy_eV": 1.99, "lengths_Å": {"Si297–Si23": 2.82, "Si298–Cl295": 2.29, "Si297–Si298": 2.56, "Si23–Cl295": 3.5}, "angles_deg": {"Si298–Si297–Si23": 118, "Cl295–Si23–Si297": 57, "Si297–Si298–Cl295": 78, "Si23–Cl295–Si298": 104}, "imaginary_wavenumber_per_cm": 234, "stiff_vibrations_per_cm": [1682, 2074, 2115, 2143, 2153, 2204], "bonded_neighbours_Å": {"Si23": "H302 1.63, Si55 2.37, Si54 2.39, Si27 2.45, Si297 2.82", "Cl295": "Si298 2.29", "Si297": "H304 1.50, H303 1.50, H302 1.62, Si298 2.56, Si23 2.82", "Si298": "H300 1.48, H301 1.49, H299 1.50, Cl295 2.29, Si297 2.56"}, "loewdin_charges_e": {"Si23": 0.27, "Cl295": -0.36, "Si297": 0.38, "Si298": 0.59, "mean of all atoms": 0.04}, "gap_eV": {"r²SCAN+rVV10": 1.14, "HSE06-D3(BJ)": 1.62}, "dipole_e_Å": -2.08, "other_bonds_since_the_reactants": "Si23–H302 formed"}, {"state": "the path's end", "is": "a minimum", "energy_eV": 1.47, "lengths_Å": {"Si297–Si23": 2.79, "Si298–Cl295": 2.08, "Si297–Si298": 3.76, "Si23–Cl295": 3.61}, "stiff_vibrations_per_cm": [1593, 2020, 2031, 2253, 2268, 2278], "bonded_neighbours_Å": {"Si23": "H302 1.67, Si55 2.39, Si54 2.40, Si27 2.43, Si297 2.79", "Cl295": "Si298 2.08", "Si297": "H303 1.52, H304 1.52, H302 1.63, Si23 2.79", "Si298": "H300 1.47, H301 1.48, H299 1.48, Cl295 2.08"}, "loewdin_charges_e": {"Si23": 0.26, "Cl295": -0.27, "Si297": 0.17, "Si298": 0.75, "mean of all atoms": 0.04}, "gap_eV": {"r²SCAN+rVV10": 1.12, "HSE06-D3(BJ)": 1.55}, "dipole_e_Å": -1.91, "other_bonds_since_the_reactants": "Si23–H302 formed"}, {"state": "the surface after the step", "is": "a minimum", "lengths_Å": {"Si297–Si23": 2.35}, "stiff_vibrations_per_cm": [2217, 2231, 2238], "bonded_neighbours_Å": {"Si23": "Si297 2.35, Si55 2.39, Si54 2.41, Si27 2.50", "Si297": "H302 1.48, H303 1.48, H304 1.48, Si23 2.35"}, "loewdin_charges_e": {"Si23": 0.04, "Si297": 0.43, "mean of all atoms": 0.04}, "gap_eV": {"r²SCAN+rVV10": 1.31, "HSE06-D3(BJ)": 1.76}, "band_edges_from_the_vacuum_eV": {"r²SCAN+rVV10": {"highest_filled": -6.16, "lowest_empty": -4.85}, "HSE06-D3(BJ)": {"highest_filled": -6.48, "lowest_empty": -4.72}}, "dipole_e_Å": -2.04}, {"state": "the leaving gas", "is": "a molecule of SiH₃Cl", "lengths_Å": {"Si298–Cl295": 2.05}, "stiff_vibrations_per_cm": [2247, 2256, 2256], "bonded_neighbours_Å": {"Cl295": "Si298 2.05", "Si298": "H301 1.48, H300 1.48, H299 1.48, Cl295 2.05"}, "loewdin_charges_e": {"Cl295": -0.26, "Si298": 0.8, "mean of all atoms": 0.06}, "homo_lumo_gap_eV": {"r²SCAN+rVV10": 7.31, "HSE06-D3(BJ)": 7.88}}]}, "structures": {"about": "Positions in Å of the reacting groups and the atoms that hold them, with the vacuum along +z. The slab is periodic in its plane, so two bonded atoms may be printed a cell apart. The minima and saddles are r²SCAN+rVV10's.", "the path's start": "Si23 7.71 10.60 13.73; Si27 7.74 13.12 13.61; Si54 5.76 9.87 12.54; Si55 9.61 9.84 12.51; Cl295 7.72 9.80 15.63; Si297 6.24 12.16 17.90; Si298 5.31 10.23 18.85; H299 5.78 10.13 20.25; H300 3.83 10.30 18.85; H301 5.73 9.00 18.13; H302 5.80 12.37 16.49; H303 5.81 13.34 18.70; H304 7.72 12.09 17.92", "saddle 1": "Si23 7.68 10.71 13.59; Si27 7.72 13.19 13.56; Si54 5.73 9.87 12.51; Si55 9.60 9.78 12.61; Cl295 8.63 8.24 14.54; Si297 7.67 10.75 16.53; Si298 7.39 8.74 17.71; H299 6.93 9.12 19.07; H300 6.34 7.96 17.02; H301 8.68 8.03 17.77; H302 7.05 10.40 15.13; H303 6.80 11.91 16.88; H304 9.05 11.21 16.27", "saddle 2": "Si23 7.68 10.75 13.61; Si27 7.71 13.19 13.54; Si54 5.75 9.88 12.51; Si55 9.63 9.84 12.60; Cl295 9.28 7.99 15.05; Si297 8.15 10.51 16.38; Si298 8.88 8.24 17.29; H299 9.53 9.09 18.34; H300 7.50 7.88 17.68; H301 9.68 6.98 17.45; H302 7.35 10.05 15.04; H303 7.18 11.57 16.82; H304 9.24 11.31 15.75", "the path's end": "Si23 7.69 10.76 13.69; Si27 7.74 13.18 13.51; Si54 5.77 9.89 12.54; Si55 9.61 9.87 12.60; Cl295 9.26 7.95 15.31; Si297 7.58 11.03 16.46; Si298 9.10 7.71 17.37; H299 9.83 8.84 17.99; H300 7.66 7.73 17.72; H301 9.72 6.42 17.71; H302 7.50 10.03 15.18; H303 6.56 12.02 15.92; H304 8.82 11.76 15.96"}, "notes_on_the_results": {"doubts": ["At the path's end one of a fragment's own H atoms bridges to its site. The equation's product has no such bridge, and the way on to it wasn't calculated.", "The products apart lie below the path's end, so the surface or the molecule has rearranged, and the desorption energy is no plain binding energy.", "By the path's end, Si23–H302 formed too. The equation doesn't show that, and the energies include it."]}, "run_times": ["relaxations with the learned potential PET-MAD and D3(BJ) (296 atoms): 41 s on 8 vCPUs (Intel Xeon).", "search for the step's paths with the learned potential PET-MAD and D3(BJ) (304 atoms): 8,399 s on 16 vCPUs (AMD EPYC).", "r²SCAN+rVV10 relaxation in our DFT code, with the learned potential PET-MAD choosing the steps, 4 runs (296 to 304 atoms): 195 to 726 s each on 16 vCPUs (AMD EPYC).", "a run of our DFT code that needed more memory, 12 runs (296 to 304 atoms): 122 to 557 s each on 16 vCPUs (AMD EPYC, Intel Xeon).", "r²SCAN+rVV10 single point in our DFT code, with a search for lower electronic states, 9 runs (296 to 304 atoms): 238 to 693 s each on 32 vCPUs (AMD EPYC, Intel Xeon).", "r²SCAN+rVV10 relaxation of a molecule in our DFT code, with the learned potential PET-MAD choosing the steps, 2 runs (5 to 8 atoms): 16 to 29 s each on 8 vCPUs (AMD EPYC, Intel Xeon).", "r²SCAN+rVV10 single point of a molecule in our DFT code, with a search for lower electronic states, 2 runs (5 to 8 atoms): 25 to 32 s each on 8 vCPUs (AMD EPYC).", "r²SCAN+rVV10 search for saddles and their ends in our DFT code, with the learned potential PET-MAD choosing the steps (304 atoms): 5,712 s on 16 vCPUs (AMD EPYC).", "rev-vdW-DF2 single point of a molecule in our DFT code, with a search for lower electronic states, 2 runs (5 to 8 atoms): 11 to 25 s each on 8 vCPUs (AMD EPYC).", "RPBE single point of a molecule in our DFT code, with a search for lower electronic states, 2 runs (5 to 8 atoms): 6 to 13 s each on 8 vCPUs (AMD EPYC).", "HSE06-D3(BJ) single point of a molecule in our DFT code, with a search for lower electronic states, 2 runs (5 to 8 atoms): 13 to 23 s each on 8 vCPUs (AMD EPYC).", "rev-vdW-DF2 single point in our DFT code, with a search for lower electronic states (296 atoms): 172 s on 32 vCPUs (AMD EPYC).", "RPBE single point in our DFT code, with a search for lower electronic states (296 atoms): 744 s on 16 vCPUs (Intel Xeon).", "HSE06-D3(BJ) single point in our DFT code, with a search for lower electronic states (296 atoms): 50 s on one H200.", "rev-vdW-DF2 single points on 5 structures in our DFT code, with a search for lower electronic states (304 atoms): 729 s on 32 vCPUs (AMD EPYC).", "RPBE single points on 5 structures in our DFT code, with a search for lower electronic states (304 atoms): 769 s on 32 vCPUs (AMD EPYC).", "HSE06-D3(BJ) single points on 5 structures in our DFT code, with a search for lower electronic states (304 atoms): 242 s on one H200.", "r²SCAN+rVV10 force constants by finite differences in our DFT code, 6 runs (296 to 304 atoms): 1,734 to 3,775 s each on 16 vCPUs (AMD EPYC).", "r²SCAN+rVV10 force constants by finite differences in our DFT code, 2 runs (5 to 8 atoms): 80 to 88 s each on 8 vCPUs (AMD EPYC).", "single points of a molecule or a capped cluster in HSE06-D3(BJ), ωB97M-V, r²SCAN+rVV10, in a triple-zeta basis, in our DFT code, 8 runs (5 to 33 atoms): 5 to 77 s each on 8 vCPUs (AMD EPYC, Intel Xeon).", "CCSD(T) of a molecule or a capped cluster in a triple-zeta basis, with MP2 in a quadruple-zeta one, in our DFT code, 6 runs (25 to 33 atoms): 130 to 434 s each on 32 vCPUs (AMD EPYC, Intel Xeon).", "CCSD(T) of a molecule or a capped cluster in a triple-zeta basis, with MP2 in a quadruple-zeta one, in our DFT code, 2 runs (5 to 8 atoms): 6 s each on 8 vCPUs (AMD EPYC)."]}